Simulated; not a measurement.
{"material": "amorphous SiO₂/largely crystalline HfO₂ with an oxide layer of 50% Gd and 50% Y", "family": "dipole layers between amorphous silica and largely crystalline hafnia", "design": {"dopant": "Y", "codopant": "Gd", "share": 50}, "added_cations_1e14_per_cm2": {"Gd": 3.63, "Y": 3.63}, "method": "Learned potentials made this structure. NEP89 quenched the two films, and PET-MAD relaxed them, and then, with every mass set to 25 u, melted the middle of the stack at 5000 K, held it at 3200 K for 4.5 ps, cooled it to 1400 K in 9 ps and then to 100 K, and relaxed it. r²SCAN in VASP at 420 eV (PAW, Γ point, dipole correction) then relaxed it for up to 12 steps, towards 0.12 eV/Å. Atoms tagged 0 stayed where the potentials put them, and those tagged 2 moved as one body. A threshold shift is the vacuum step of a blank, which is the same stack with a layer of HfO₂, less this stack's. The learned potential is poor for open 4f shells, so it melted Y in place of Gd, and only the DFT relaxation tells the two apart. There Gd is trivalent, with its 4f electrons held in the core, so their levels are left out of the gap. Our DFT code has no PAW file of Eu, Gd or Yb with 4f in the core, so VASP calculated these cells. The undoped ones are our DFT code's.", "check_against_measurements": "This method missed its check: for six elements, differences between mean shifts were 0.32 V off, where 0.25 was allowed and predicting no change gives 0.44. That supports a large change's direction, and not its size. The other quantities are unchecked. Measured with Gd alone, in other stacks: about −0.35 V from a cap of unknown dose, though +0.11 V without the gate's silicon overlayer (Caraveo-Frescas et al., Applied Physics Letters, 2012). Measured with Y alone, in other stacks: −0.14 V for 0.1 nm of its oxide, and −0.22 V for 0.7 nm (Zheng et al., IEEE Transactions on Electron Devices, 2022).", "limits": "There is no silicon channel, gate metal or fixed charge, and the layer was put at the interface by hand. The potentials have no explicit long-range electrostatics. PET-MAD's energies favour large dipoles more than r²SCAN's do, so it probably exaggerates differences between layers. The slab's free faces can set its gap. The melt's height is fixed by an assumed volume for each oxide, which the added thickness mostly repeats.", "note": "This is one small glass. Its step scatters from glass to glass by 0.6 to 1.2 V, depending on the layer, so only the mean of many is a prediction. A state's shares are of its weight inside VASP's PAW spheres, and another division would give other shares.", "zero_of_the_shifts": "The blank only adds HfO₂ to HfO₂, which should shift nothing, yet its vacuum step lies 0.26 ± 0.05 V from that of the stack with no layer, for an unknown cause. So the zero of these shifts is unsure by about that much, and those from the blank were mostly more negative than the measured ones.", "threshold_shift_of_all_cells_V": {"mean": -0.5, "standard_error": 0.072, "cells": 128, "mean_from_the_stack_with_no_layer": -0.236}, "r2SCAN": {"vacuum_step_hafnia_less_silica_eV": -0.895, "slab_gap_eV": 4.128, "highest_filled_state_shares": {"Si": 0.0, "O": 0.95, "Hf": 0.05, "Y": 0.0, "Gd": 0.0}, "lowest_empty_state_shares": {"Si": 0.01, "O": 0.21, "Hf": 0.69, "Y": 0.06, "Gd": 0.03}, "threshold_shift_V": -0.632, "largest_force_left_eV_per_angstrom": 0.129, "dopants": {"Gd": {"effective_coordination_number": 5.29, "oxygen_bond_angstrom": 2.27, "share_of_its_oxygens_on_Si": 0.45, "share_of_its_oxygens_on_Hf": 0.5}, "Y": {"effective_coordination_number": 5.19, "oxygen_bond_angstrom": 2.276, "share_of_its_oxygens_on_Si": 0.64, "share_of_its_oxygens_on_Hf": 0.41}}, "Si_O_Si_bridges": 40, "oxygens_on_one_Si": 16, "O_O_bonds": 0}, "structure_from_the_learned_potentials": {"cell_angstrom": [10.5, 10.5, 29.0], "elements": "Si Si O O Si O Si O Si Si O O O O O O Si O O Si O O Si O O O O O Si O O O O Si O O Si Si O O Si O Si Si O O Si Si O O O O O O Si O O O O O O O Si O O Si O Si Si O O Si O O O Hf Hf O Hf Hf O Hf Hf O O O O O O Hf O O O O O O O O O Hf Hf O O O Hf Hf O O O Hf O O O O Hf O Hf O O Hf Hf O Hf Hf Hf Hf O O O O O Hf O Hf O O O O O Hf O O O Hf O Y O O O Y Gd O O O Gd Gd Y Y O O Gd O O O", "tags": "10101111000111100010000110110000000110011110001110101001110001100001000111221222111212212211122122212112111212222121112212112121112222112121112211111111111111111111", "positions_angstrom": [[0.79, 3.452, 11.862], [3.743, 7.962, 6.047], [6.8, 9.11, 16.339], [6.683, 7.696, 7.942], [9.67, 6.23, 11.852], [1.155, 7.794, 9.421], [5.218, 1.489, 12.162], [2.725, 5.658, 9.157], [7.82, 4.75, 7.1], [2.595, 2.684, 7.377], [5.491, 1.182, 6.214], [2.013, 0.384, 13.506], [4.005, 5.632, 12.344], [6.801, 1.314, 12.241], [6.118, 9.699, 10.352], [7.615, 5.301, 8.619], [2.109, 6.927, 8.357], [10.08, 1.79, 8.213], [6.14, 6.684, 10.345], [6.416, 6.373, 8.827], [4.412, 10.348, 8.176], [3.906, 3.559, 7.696], [4.159, 0.345, 6.639], [4.668, 0.487, 13.431], [2.773, 8.073, 12.089], [9.396, 4.462, 6.937], [4.756, 2.994, 12.585], [4.545, 1.119, 10.714], [6.806, 7.455, 6.33], [1.114, 6.364, 7.225], [6.284, 1.548, 8.71], [2.072, 2.208, 8.813], [2.573, 7.153, 5.195], [4.028, 4.717, 8.817], [5.128, 5.672, 8.164], [0.178, 2.828, 10.53], [9.961, 7.894, 9.474], [6.64, 1.864, 7.144], [7.368, 5.939, 6.075], [2.374, 3.733, 11.858], [0.491, 1.06, 13.733], [0.074, 7.401, 12.53], [7.947, 8.713, 15.23], [9.496, 8.738, 6.402], [3.752, 9.564, 5.747], [1.523, 3.654, 6.703], [3.369, 0.081, 14.399], [0.675, 1.706, 9.425], [4.456, 4.066, 10.223], [0.493, 5.216, 5.007], [0.234, 4.974, 12.117], [6.892, 3.44, 6.867], [0.46, 2.58, 13.179], [9.544, 8.254, 7.964], [1.056, 6.641, 5.633], [9.516, 6.498, 10.247], [9.493, 9.029, 10.522], [0.991, 0.343, 10.15], [3.296, 7.754, 7.612], [2.926, 1.389, 6.486], [8.011, 1.134, 6.747], [7.598, 9.774, 14.077], [7.195, 6.246, 13.803], [10.473, 7.84, 5.45], [5.292, 7.533, 5.715], [9.605, 1.288, 6.719], [10.063, 10.273, 6.337], [5.37, 0.367, 9.464], [0.107, 3.94, 5.999], [7.954, 8.522, 5.86], [10.096, 2.412, 5.611], [3.957, 4.134, 11.753], [3.623, 1.98, 19.114], [5.786, 5.761, 20.369], [1.972, 4.09, 22.176], [8.691, 0.589, 23.558], [4.304, 4.058, 19.744], [4.69, 7.594, 21.982], [3.444, 0.591, 23.567], [6.105, 2.34, 22.457], [6.142, 9.321, 20.284], [3.12, 7.552, 16.079], [10.237, 0.681, 19.873], [9.942, 4.093, 21.972], [0.668, 2.369, 20.373], [9.941, 0.592, 21.975], [4.74, 2.344, 23.934], [8.336, 7.364, 18.093], [4.69, 0.595, 21.98], [0.858, 5.841, 22.457], [8.693, 1.937, 19.398], [1.461, 6.784, 15.316], [5.806, 7.513, 18.415], [9.939, 7.592, 21.972], [1.971, 7.593, 22.177], [8.962, 9.763, 18.738], [9.989, 2.344, 23.932], [7.549, 9.342, 23.981], [7.548, 5.837, 23.986], [7.056, 2.38, 18.277], [6.105, 9.341, 22.459], [0.288, 1.105, 15.324], [0.597, 5.984, 20.316], [2.298, 2.341, 23.993], [9.828, 7.626, 19.775], [1.8, 5.891, 18.72], [5.952, 0.416, 18.18], [2.299, 9.342, 23.992], [0.428, 9.304, 20.393], [3.443, 7.591, 23.569], [7.22, 0.591, 22.166], [4.69, 4.098, 21.982], [1.97, 0.591, 22.179], [3.551, 9.404, 19.756], [0.858, 2.341, 22.461], [5.923, 2.476, 20.113], [7.039, 9.144, 18.41], [3.293, 5.863, 20.178], [9.99, 9.337, 23.932], [8.694, 7.587, 23.558], [5.102, 4.416, 15.972], [7.547, 2.338, 23.98], [4.677, 0.487, 19.855], [4.368, 7.582, 19.85], [0.857, 9.34, 22.46], [9.771, 0.217, 16.812], [7.221, 4.091, 22.167], [2.696, 4.131, 18.453], [3.406, 3.586, 15.768], [9.442, 8.938, 15.898], [7.217, 7.589, 22.174], [3.443, 4.091, 23.568], [9.989, 5.838, 23.929], [8.693, 4.088, 23.556], [8.545, 5.964, 20.156], [0.528, 7.537, 18.165], [4.74, 5.842, 23.944], [6.292, 7.432, 13.21], [2.297, 5.842, 23.988], [7.062, 5.866, 18.835], [4.347, 6.269, 15.524], [0.686, 0.888, 18.027], [4.742, 9.344, 23.938], [6.103, 5.839, 22.465], [8.109, 7.086, 14.978], [2.018, 6.366, 13.112], [8.092, 1.163, 16.78], [6.553, 4.996, 14.568], [8.333, 5.846, 12.668], [9.979, 6.643, 16.536], [2.485, 2.279, 17.234], [7.963, 4.179, 18.187], [0.201, 4.945, 17.771], [3.167, 7.284, 18.046], [9.72, 4.042, 19.687], [4.929, 7.721, 11.642], [7.984, 10.086, 11.891], [6.112, 0.684, 15.597], [6.064, 2.635, 16.427], [3.455, 9.011, 14.762], [1.038, 9.344, 11.601], [5.382, 4.586, 18.077], [3.68, 0.816, 15.804], [10.055, 0.107, 12.835]]}, "structure_after_r2SCAN": {"cell_angstrom": [10.5, 10.5, 29.0], "elements": "Si Si O O Si O Si O Si Si O O O O O O Si O O Si O O Si O O O O O Si O O O O Si O O Si Si O O Si O Si Si O O Si Si O O O O O O Si O O O O O O O Si O O Si O Si Si O O Si O O O Hf Hf O Hf Hf O Hf Hf O O O O O O Hf O O O O O O O O O Hf Hf O O O Hf Hf O O O Hf O O O O Hf O Hf O O Hf Hf O Hf Hf Hf Hf O O O O O Hf O Hf O O O O O Hf O O O Hf O Y O O O Y Gd O O O Gd Gd Y Y O O Gd O O O", "tags": "10101111000111100010000110110000000110011110001110101001110001100001000111221222111212212211122122212112111212222121112212112121112222112121112211111111111111111111", "positions_angstrom": [[0.792, 3.599, 11.765], [3.743, 7.962, 6.047], [6.853, 9.4, 16.085], [6.683, 7.696, 7.942], [9.656, 6.342, 11.789], [1.179, 7.825, 9.399], [5.253, 1.626, 12.03], [2.72, 5.651, 9.149], [7.82, 4.75, 7.1], [2.595, 2.684, 7.377], [5.491, 1.182, 6.214], [2.095, 0.643, 13.284], [4.094, 5.724, 12.321], [6.839, 1.545, 11.99], [6.122, 9.765, 10.324], [7.615, 5.301, 8.619], [2.109, 6.927, 8.357], [10.08, 1.79, 8.213], [6.145, 6.703, 10.339], [6.416, 6.373, 8.827], [4.412, 10.348, 8.176], [3.906, 3.559, 7.696], [4.159, 0.345, 6.639], [4.77, 0.603, 13.276], [2.781, 8.083, 12.019], [9.396, 4.462, 6.937], [4.721, 3.071, 12.559], [4.503, 1.182, 10.641], [6.806, 7.455, 6.33], [1.114, 6.364, 7.225], [6.284, 1.548, 8.71], [2.072, 2.208, 8.813], [2.573, 7.153, 5.195], [4.028, 4.717, 8.817], [5.128, 5.672, 8.164], [0.199, 2.884, 10.474], [9.991, 7.948, 9.459], [6.64, 1.864, 7.144], [7.368, 5.939, 6.075], [2.365, 3.957, 11.788], [0.564, 1.258, 13.598], [0.072, 7.475, 12.502], [7.984, 8.947, 14.988], [9.496, 8.738, 6.402], [3.752, 9.564, 5.747], [1.523, 3.654, 6.703], [3.424, 0.341, 14.216], [0.674, 1.724, 9.411], [4.485, 4.08, 10.21], [0.493, 5.216, 5.007], [0.187, 5.077, 12.02], [6.892, 3.44, 6.867], [0.468, 2.787, 13.11], [9.544, 8.254, 7.964], [1.056, 6.641, 5.633], [9.517, 6.56, 10.181], [9.514, 9.087, 10.492], [0.962, 0.348, 10.097], [3.296, 7.754, 7.612], [2.926, 1.389, 6.486], [8.011, 1.134, 6.747], [7.631, 9.962, 13.802], [7.193, 6.439, 13.686], [10.473, 7.84, 5.45], [5.292, 7.533, 5.715], [9.605, 1.288, 6.719], [10.063, 10.273, 6.337], [5.348, 0.403, 9.441], [0.107, 3.94, 5.999], [7.954, 8.522, 5.86], [10.096, 2.412, 5.611], [3.986, 4.244, 11.73], [3.689, 2.32, 18.813], [5.838, 6.11, 20.04], [2.037, 4.447, 21.832], [8.757, 0.946, 23.214], [4.365, 4.399, 19.428], [4.756, 7.952, 21.638], [3.51, 0.948, 23.223], [6.171, 2.698, 22.113], [6.223, 9.691, 19.978], [3.175, 7.81, 15.846], [10.296, 1.015, 19.573], [10.008, 4.45, 21.628], [0.74, 2.697, 20.037], [10.007, 0.949, 21.631], [4.806, 2.702, 23.59], [8.377, 7.712, 17.796], [4.756, 0.952, 21.636], [0.924, 6.198, 22.113], [8.749, 2.234, 19.052], [1.546, 6.961, 15.133], [5.85, 7.854, 18.124], [10.005, 7.95, 21.628], [2.036, 7.95, 21.833], [9.018, 10.071, 18.447], [10.054, 2.701, 23.588], [7.614, 9.699, 23.637], [7.614, 6.194, 23.642], [7.12, 2.704, 17.965], [6.171, 9.698, 22.115], [0.452, 1.294, 15.189], [0.65, 6.338, 19.998], [2.364, 2.699, 23.649], [9.888, 7.98, 19.452], [1.858, 6.213, 18.433], [6.024, 0.732, 17.862], [2.365, 9.699, 23.648], [0.493, 9.639, 20.062], [3.509, 7.948, 23.225], [7.286, 0.948, 21.822], [4.756, 4.456, 21.638], [2.036, 0.948, 21.835], [3.647, 9.744, 19.44], [0.923, 2.698, 22.117], [5.997, 2.814, 19.782], [7.086, 9.454, 18.137], [3.344, 6.192, 19.878], [10.055, 9.695, 23.588], [8.76, 7.945, 23.214], [5.072, 4.674, 15.721], [7.613, 2.696, 23.636], [4.75, 0.832, 19.527], [4.413, 7.904, 19.545], [0.922, 9.698, 22.116], [9.782, 0.468, 16.586], [7.286, 4.448, 21.823], [2.776, 4.481, 18.138], [3.353, 3.913, 15.406], [9.488, 9.215, 15.619], [7.283, 7.946, 21.83], [3.509, 4.448, 23.224], [10.055, 6.196, 23.585], [8.759, 4.446, 23.212], [8.589, 6.325, 19.825], [0.577, 7.84, 17.85], [4.806, 6.199, 23.6], [6.284, 7.636, 13.154], [2.363, 6.199, 23.644], [7.113, 6.208, 18.513], [4.452, 6.572, 15.326], [0.713, 1.156, 17.76], [4.808, 9.701, 23.594], [6.169, 6.196, 22.121], [8.13, 7.301, 14.823], [2.06, 6.358, 13.009], [8.15, 1.482, 16.446], [6.579, 5.165, 14.414], [8.294, 6.001, 12.553], [10.037, 6.898, 16.243], [2.456, 2.596, 16.958], [7.984, 4.507, 17.873], [0.273, 5.238, 17.476], [3.208, 7.626, 17.793], [9.763, 4.371, 19.362], [4.959, 7.916, 11.56], [8.057, 10.322, 11.71], [6.144, 0.963, 15.388], [6.05, 2.924, 16.185], [3.436, 9.287, 14.59], [1.066, 9.403, 11.634], [5.412, 4.942, 17.773], [3.73, 1.132, 15.581], [10.098, 0.3, 12.75]]}, "run_times": ["melt and quench of 2 cells with the learned potential PET-MAD, 64 runs (164 atoms): 1,919 to 4,267 s each on 4 vCPUs (AMD EPYC, Intel Xeon).", "r²SCAN relaxation in VASP, 128 runs (164 atoms): 941 to 3,904 s each on 16 vCPUs (AMD EPYC, Intel Xeon).", "HSE06 single point in VASP, 4 runs (164 atoms): 1,253 to 2,311 s each on 16 vCPUs (AMD EPYC, Intel Xeon)."]}